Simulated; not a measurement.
{"formula": "Sr2Mg2P3", "space_group": "C2/m", "property": "lattice thermal conductivity", "of": {"temperature_K": 300}, "method": {"name": "the phonons' Boltzmann equation with three-phonon, four-phonon and isotope scattering, and wave-like tunnelling between branches, on forces from r²SCAN", "program": "The DFT code, phono3py 4.13 and FourPhonon 1.3, with our own scripts for the force constants", "known_error": "In our test of r²SCAN near 300 K on 44 crystals that are bonded in three dimensions, it lay typically 13% above single crystals' measured values and 50% above polycrystals', and one in ten was off by a factor of 2."}, "notes": ["The crystal is taken as perfectly ordered, and any mixing of its elements on one kind of site, as in a solid solution, would usually lower the conductivity, and greatly if their masses differ widely.", "The conductivity is a mean over directions, for the perfect lattice as it is at 0 K, whether or not that survives to this temperature.", "The force constants were fitted to the forces in 100 randomly displaced supercells, with Born charges found by perturbation theory with r²SCAN.", "The strongest bonds set the cubic forces' share, which says little of a loosely held atom.", "The carriers' medians are weighted by the heat that each mode carries, and that of the free path needn't be the product of the other two. These medians follow whichever modes still carry the heat, so more scattering can raise them.", "Branches are counted from the lowest at each wavevector.", "The phonons' mesh has 450 wavevectors, and a listed mode's share of the heat is that of all its equivalent wavevectors together. The modes nearest Γ also stand for the longer waves that the mesh misses, so their shares, and those of the lowest frequencies, depend on the mesh.", "Tunnelling between branches is in the conductivity, and is left out of the shares of the heat and of the medians.", "An element's sites are numbered in the order in which the structure lists them.", "Wavevectors q are in the reciprocal axes of the conventional cell."], "structure": {"cell": {"a": 16.12, "b": 4.31, "c": 12.034, "beta": 126.3}, "sites": [["Sr", "4i", 0.1151, 0, 0.4643], ["Sr", "4i", 0.2285, 0, 0.8295], ["Mg", "4i", 0.0883, 0, 0.1552], ["Mg", "4i", 0.4604, 0, 0.1834], ["P", "4i", 0.1152, 0, 0.9633], ["P", "4i", 0.3481, 0, 0.6992], ["P", "4i", 0.4326, 0, 0.3856]], "relaxed_in": "r²SCAN", "starting_structure": "a calculated one from the Alexandria database"}, "values": {"conductivity_W_per_m_K": 3.3, "conductivity_by_axis_W_per_m_K": {"a": 2.7, "b": 4.5, "c": 2.9}, "principal_conductivities_W_per_m_K": [2.5, 2.9, 4.5], "isotopically_pure_conductivity_W_per_m_K": 3.3, "conductivity_in_100_nm_grains_W_per_m_K": 2.2, "conductivity_by_axis_within_one_100_nm_grain_W_per_m_K": {"a": 1.8, "b": 3.1, "c": 1.9}, "frequency_below_which_heat_is_carried_in_100_nm_grains_cm-1": {"50%": 68, "90%": 187}, "percent_of_heat_by_the_lowest_three_branches_in_100_nm_grains": 62, "lattice_thermal_diffusivity_mm2_per_s": 2.1, "isochoric_heat_capacity_MJ_per_m3_K": 1.57, "heat_carriers": {"median_free_path_nm": 42, "median_speed_km_per_s": 3.1, "median_lifetime_ps": 11, "percent_of_heat_capacity_that_carries_half_the_heat": 0.62}, "frequency_below_which_heat_is_carried_cm-1": {"50%": 51, "90%": 159}, "percent_of_heat_by_frequency_cm-1": {"0 to 50": 46, "50 to 75": 25, "75 to 100": 10, "100 to 125": 4, "125 to 150": 5, "150 to 175": 3, "175 to 200": 3, "200 to 225": 1, "over 225": 4}, "percent_of_heat_by_branch": {"1": 22, "2": 23, "3": 29, "4": 3, "5": 3, "6": 1, "7 to 42": 20}, "modes_that_carry_the_most_heat": [{"branch": 3, "at": "q = (0, 1/15, 0)", "equivalent_wavevectors": 2, "frequency_cm-1": 30, "speed_km_per_s": 5.8, "lifetime_ps": 88, "percent_of_heat": 7.0}, {"branch": 3, "at": "q = (0, 0, 1/5)", "equivalent_wavevectors": 2, "frequency_cm-1": 40, "speed_km_per_s": 5.7, "lifetime_ps": 35, "percent_of_heat": 3.9}, {"branch": 3, "at": "q = (1/3, 1/15, −1/5)", "equivalent_wavevectors": 4, "frequency_cm-1": 50, "speed_km_per_s": 5.4, "lifetime_ps": 16, "percent_of_heat": 2.5}, {"branch": 3, "at": "q = (1/3, 0, −1/5)", "equivalent_wavevectors": 2, "frequency_cm-1": 43, "speed_km_per_s": 5.8, "lifetime_ps": 18, "percent_of_heat": 2.2}, {"branch": 1, "at": "q = (0, 1/15, 1/5)", "equivalent_wavevectors": 4, "frequency_cm-1": 28, "speed_km_per_s": 3.1, "lifetime_ps": 39, "percent_of_heat": 2.1}, {"branch": 3, "at": "q = (1/3, 0, 0)", "equivalent_wavevectors": 2, "frequency_cm-1": 47, "speed_km_per_s": 5.3, "lifetime_ps": 21, "percent_of_heat": 2.1}, {"branch": 3, "at": "q = (0, 1/15, 1/5)", "equivalent_wavevectors": 4, "frequency_cm-1": 49, "speed_km_per_s": 5.4, "lifetime_ps": 12, "percent_of_heat": 1.9}, {"branch": 2, "at": "q = (1/3, 1/15, −1/5)", "equivalent_wavevectors": 4, "frequency_cm-1": 33, "speed_km_per_s": 3.6, "lifetime_ps": 25, "percent_of_heat": 1.8}], "heat_capacity_weighted_anharmonic_linewidth_percent_of_frequency": 1.6, "cubic_forces_at_classical_thermal_displacements_percent_of_harmonic": 19, "four_phonon_percent_of_heat_carrying_phonons_scattering": 5, "tunnelling_percent_of_conductivity": 5}, "ground_state": {"method": "r²SCAN", "program": "dft", "energy_above_hull_meV_per_atom": 32, "magnetic_order": "none"}, "notes_on_the_results": {"notes": ["The direction of the lowest principal value lies 5° from the normal to b and c.", "The conductivity would be 6% higher without four-phonon scattering, and 1% lower in the relaxation-time approximation.", "Our own correction for the longest sound waves, which phono3py's mesh samples poorly, gives 15% of the conductivity.", "The grains' walls are taken to scatter every phonon. The conductivity in grains includes 0.18 W/(m K) of tunnelling, which was calculated again with the walls' scattering added to the modes' widths. The values by axis within one grain include tunnelling.", "Tunnelling isn't calculated again for the mean values without four-phonon scattering and with one isotope of each element, but is held at 0.18 W/(m K).", "By the fitted force constants, the lowest optical mode at Γ is 83 cm⁻¹, moving the atoms mostly along b, with 93% of its kinetic energy on Sr (54% on Sr1 and 39% on Sr2); and the lowest mode of the waves that double the cell, at q = (0, 0, 1/2), is 52 cm⁻¹, moving the atoms mostly along b, with 60% of its kinetic energy on Sr (52% on Sr2), 23% on P (12% on P1) and 17% on Mg. A mode can be low because its atoms are heavy, so these shares needn't show which atom is held most loosely.", "A separate calculation of its harmonic spectrum, by frozen waves, found no imaginary mode at its own wavevectors.", "The remaining notes are on the crystal's structure and ground state.", "At its size, the gap in r²SCAN is typically 20 to 40% too narrow, by our tests, and can be under half the real one."]}, "run_times": {"this_property": ["Drawing of randomly displaced supercells: 2 s on 4 vCPUs (AMD EPYC).", "r²SCAN single point, 104 runs: from 7 s (56 atoms, 4 k-points) to 37 s (70 atoms, 18 k-points) on 16 vCPUs, summing to 25 min.", "r²SCAN DFPT permittivity and Born charges with their ground state (14 atoms, 81 k-points, 375-point k-mesh for the density and further k-points of its own for the field's response): 1.7 min on 16 vCPUs (AMD EPYC).", "phono3py and FourPhonon, phonon Boltzmann transport with three-phonon scattering and randomly sampled four-phonon processes, after a fit of force constants to given forces (14 atoms, 450 three-phonon q-points): 5.2 min on 16 vCPUs (AMD EPYC).", "Together these used 8.5 vCPU-hours."]}}